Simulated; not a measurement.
{"formula": "PbLa2Br2", "space_group": "R-3m", "property": "Bader charges", "method": {"name": "r²SCAN+rVV10, with Bader's analysis of the density", "program": "our DFT code", "known_error": "In our tests on over 100 crystals, our DFT code's and VASP's mean charges of an element differed by 0.01 e in the median, and by about 0.3 e at most, in perchlorates, where our DFT code's match a calculation with all the electrons."}, "notes": ["A Bader charge is not an oxidation state: in a salt it's usually smaller, and in an alloy it also counts how the atoms share the space.", "Our own script averages the atoms' charges, and gives any maximum of the density on a bond between two like atoms of a non-metal or metalloid to those atoms.", "The values leave out spin–orbit coupling.", "The remaining notes are on the crystal's structure and ground state.", "The ground state's two gaps alone don't show whether spin–orbit coupling has inverted the bands.", "Without spin–orbit coupling, the gap in r²SCAN+rVV10 of a compound of Pb, Bi or Po can be far wider than the real one, as it is in PbTe and Bi₂Te₃.", "With spin–orbit coupling a gap in r²SCAN+rVV10 is usually too narrow, unless the bands are inverted, so it needn't be nearer the real one than the gap without."], "caution": "The crystal's structure or ground state is in some doubt; see the notes after the results.", "structure": {"cell": {"a": 4.571, "c": 29.759}, "sites": [["Pb", "3a", 0, 0, 0], ["La", "6c", 0, 0, 0.3953], ["Br", "6c", 0, 0, 0.2157]], "relaxed_in": "r²SCAN+rVV10", "starting_structure": "a calculated one from the Alexandria database"}, "values": {"mean_charges_e": {"Pb": -1.79, "La": 1.66, "Br": -0.76}, "mean_basin_volumes_Å3": {"Pb": 45.4, "La": 24.9, "Br": 41.6}}, "ground_state": {"method": "r²SCAN+rVV10", "program": "our DFT code", "energy_above_hull_meV_per_atom": 19, "magnetic_order": "none"}, "notes_on_the_results": {"notes": ["The remaining notes are on the crystal's structure and ground state.", "Another structure of this formula, one from OQMD in space group P-3m1, lies 8 meV per atom below the crystal."]}, "run_times": {"this_property": ["Our DFT code, r²SCAN+rVV10 single point with Bader charges (5 atoms, 256 k-points): 24 s on 4 vCPUs (Intel Xeon)."]}}